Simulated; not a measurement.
{"formula": "LiLaHf2N4", "space_group": "Cmcm", "property": "Bader charges", "method": {"name": "r²SCAN, with Bader's analysis of the density", "program": "our DFT code", "known_error": "In our tests on over 100 crystals, our DFT code's and VASP's mean charges of an element differed by 0.01 e in the median, and by about 0.3 e at most, in perchlorates, where our DFT code's match a calculation with all the electrons."}, "notes": ["A Bader charge is not an oxidation state: in a salt it's usually smaller, and in an alloy it also counts how the atoms share the space.", "Our own script averages the atoms' charges, and gives any maximum of the density on a bond between two like atoms of a non-metal or metalloid to those atoms.", "The values leave out spin–orbit coupling."], "caution": "The crystal's structure or ground state is in some doubt; see the notes after the results.", "values": {"mean_charges_e": {"Li": 0.83, "La": 1.87, "Hf": 2.37, "N": -1.86}, "mean_basin_volumes_Å3": {"Li": 2.4, "La": 18.0, "Hf": 10.7, "N": 14.1}}, "structure": {"cell": {"a": 3.291, "b": 10.812, "c": 11.068}, "sites": [["Li", "4c", 0, 0.1635, 0.25], ["La", "4c", 0, 0.8961, 0.25], ["Hf", "8f", 0, 0.3653, 0.5572], ["N", "4a", 0, 0, 0], ["N", "4c", 0, 0.5665, 0.25], ["N", "8f", 0, 0.261, 0.1078]], "relaxed_in": "r²SCAN", "starting_structure": "a calculated one from the Alexandria database"}, "ground_state": {"method": "r²SCAN", "program": "our DFT code", "energy_above_hull_meV_per_atom": 0, "magnetic_order": "none"}, "notes_on_the_results": {"notes": ["The remaining notes are on the crystal's structure and ground state.", "In r²SCAN, a gap as narrow as this crystal's is often half the real one, or less."]}, "run_times": {"this_property": ["Our DFT code, r²SCAN single point with Bader charges (16 atoms, 192 k-points): 41 s on 4 vCPUs (Intel Xeon)."]}}